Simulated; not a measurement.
{"formula": "Ag2USb2S6", "space_group": "C2/m", "property": "magnetic ground state among collinear orders", "method": {"name": "r²SCAN", "program": "dft", "known_error": "On compounds of Ce, Yb and the actinides in our tests, it told rightly whether a magnet has a net moment or is an antiferromagnet in 29 of 41, and gave moments to 30 of 43 that have no magnetic order. Its competing phases and elements may have used any of our builds. Put on one zero, their energies agreed within 0.13 meV per atom in nine of ten, but about one magnetic run in fifty ended in another state."}, "notes": ["The moments are spins alone, and a site's is that within a sphere whose radius is about 0.4 of its atom's shortest bond.", "A label such as S1 counts that element's sites, in the structure's order.", "The values with spin–orbit coupling rest on a further run, with no atom moved and the spins started along c. All the others leave it out. A small change in an actinide's spin doesn't show that the coupling matters little.", "A partly filled 5f shell has several states in r²SCAN, and a calculation can end in one that is up to 0.1 eV per atom above the lowest, with another gap and another ranking of the magnetic orders.", "The moments on uranium are the spins alone, without the orbital moment, which opposes the spin and is usually as large or larger. The real moments on uranium, and their order, may be quite different, or they may vanish.", "r²SCAN puts the filled 5f levels of uranium too high and the empty ones too low, so the real gap may be much wider than r²SCAN's.", "With spin–orbit coupling a gap in r²SCAN is usually too narrow, so it needn't be nearer the real one than the gap without."], "caution": "Some of these results are doubtful; see the notes after them.", "values": {"magnetic_order": "antiferromagnetic", "kind_of_order_is_decided_in_this_method": true, "net_moment_μB_per_formula_unit": 0.0, "site_moments_μB": {"U": [1.9, -1.9], "S1": [0.05, -0.05]}, "with_spin_orbit": {"sizes_of_spin_moments_μB": {"U": 1.77}}, "without_it_on_the_same_k_points": {"sizes_of_spin_moments_μB": {"U": 1.9}}, "list_of_orders": [{"order": "the ground state's order (spins opposed in all of the U–U pairs at 6.47 Å, all at 6.98 Å and half at 7.01 Å)", "energy_meV_per_magnetic_atom": -1.2}, {"order": "spins opposed in none of the U–U pairs at 6.47 Å, all at 6.98 Å and half at 7.01 Å", "energy_meV_per_magnetic_atom": -1.2}, {"order": "spins opposed in all of the U–U pairs at 6.47 Å, none at 6.98 Å and all at 7.01 Å", "energy_meV_per_magnetic_atom": -0.4}, {"order": "spins opposed in none of the U–U pairs at 6.47 Å, none at 6.98 Å and all at 7.01 Å", "energy_meV_per_magnetic_atom": -0.3}, {"order": "parallel spins", "energy_meV_per_magnetic_atom": 0}]}, "structure": {"cell": {"a": 6.978, "b": 12.166, "c": 6.473, "beta": 103.92}, "sites": [["Ag", "4g", 0, 0.126, 0], ["U", "2c", 0, 0, 0.5], ["Sb", "4h", 0, 0.3242, 0.5], ["S", "4i", 0.2643, 0, 0.2644], ["S", "8j", 0.2144, 0.1707, 0.732]], "relaxed_in": "r²SCAN", "starting_structure": "a calculated one from the Alexandria database"}, "ground_state": {"method": "r²SCAN", "program": "dft", "energy_above_hull_meV_per_atom": 56}, "notes_on_the_results": {"notes": ["By their coarse meshes of k-points, the list's energies can be several meV off.", "Spins are opposed in all of the U–U pairs at 6.47 Å and in all at 6.98 Å. The spins form alternating (1 1 −1) layers, 4.8 Å apart. With its spins parallel, the net moment is 2.00 μB per formula unit, which counts the spin outside the spheres too.", "This is the lowest state found from seven collinear starts. The list's distances and energies, per U, are from rougher runs with fewer k-points, on the structure relaxed from parallel spins. With the full k-points, and relaxed only where that promised a gain, this state lies 1.2 meV per U below parallel spins. Relaxing this order promised next to no gain, so its structure is the one to which the parallel start relaxed. The list leaves out further states, from 0.0 up."]}}